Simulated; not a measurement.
{"material": "amorphous Si₆₅N₁₈C₁₇ at 2.502 g/cm³", "family": "covalent amorphous films", "design": {"base": "Si", "second": "N", "second_percent": 18, "third": "C", "third_percent": 17, "fourth": null, "fourth_percent": 0, "packing": 97}, "nominal_atomic_percent": {"C": 17.0, "N": 18.0, "Si": 65.0}, "method": "One cell of this glass, which learned potentials quenched from the melt and DFT then relaxed. One cell's values scatter about the glass's. Springs hindered gas molecules from forming while it was hot, and where there is Si they also hinder any O from bonding to C or H. The density is an input. So fast a quench leaves far more dangling bonds than a real film has, and the composition may really crystallise or unmix. VASP then calculated the cells in r²SCAN+rVV10 at one k-point, without spin. A cell counts as relaxed if no force is over 0.15 eV/Å. A learned potential proposes how the ions follow a strain or a field, and directions in which it slides are pinned. That can leave one cell's modulus a fifth too high. The moduli are Voigt's averages, an upper bound. Neighbours are counted within 0.4 Å of the sum of their covalent radii but not across four-membered rings, and their means are over the atoms other than hydrogen. The mean bond length averages each kind of bond's median, and leaves out bonds to hydrogen. The formation energy is from the elements' crystals and molecules, whose runs had their own cutoff and k-meshes, with no correction. The electrons' responses are plain r²SCAN's. The spectrum is of independent electrons on a finer mesh, with the empty bands raised by HSE06's shift. The index is at 633 nm, from ε∞ in a finite field, with that spectrum's dispersion. A defect's absorption can pull a cell's index below √ε∞.", "check_against_measurements": {"summary": "Against measurements on deposited films, at their measured densities, this method's mean error, and its root-mean-square error in a change, were: Young's modulus 15% high and 31% (9 cases, and 4 with no value); index 31% high and 76% (10 cases, and 7 with no value); dielectric constant κ 4% low and 23% (13 cases, and 1 with no value). Over amorphous materials of all sorts, they were 1% high and 2% for 50 bond lengths, and 1% high and 13% for 53 coordination numbers. The index did no better than predicting no change. No formation energy or thermal conductivity was compared.", "properties": {"Young's modulus": {"bar": "missed, with an error in a change of 31%, against a bar of 22% and 143% for predicting no change", "least_change_taken_as_resolved": "37%"}, "dielectric constant κ": {"bar": "missed, with an error in a change of 23%, against a bar of 15% and 40% for predicting no change", "least_change_taken_as_resolved": "27%"}, "mean bond length": {"bar": "missed, with an error in a change of 2.7% among films, against a bar of 2% and 22% for predicting no change", "least_change_taken_as_resolved": "4%"}, "mean coordination number": {"bar": "missed, with an error in a change of 13% (15% among films), against a bar of 10% and 69% for predicting no change", "least_change_taken_as_resolved": "17%"}}, "failed": {"refractive index": "an error in a change of 76%, against a bar of 3.5% and 18% for predicting no change"}}, "atoms_in_the_cell": {"C": 17, "N": 18, "Si": 65}, "density_g_per_cm3": 2.502, "youngs_modulus_gpa": 164.85, "mean_coordination": 3.68, "mean_bond_length_angstrom": 2.046, "formation_energy_ev_per_atom": -0.108, "pressure_gpa": -5.573, "bulk_modulus_gpa": 87.94, "shear_modulus_gpa": 69.406, "hse06_gap_between_levels_at_gamma_ev": 0.436, "failures": ["It gave no response to a field. Its gap in r²SCAN is under 0.25 eV, which is too narrow for a finite field."], "structure_from_the_learned_potential": {"cubic_cell_side_angstrom": 11.484, "positions_angstrom": {"C": [[2.993, 0.722, 2.202], [2.143, 1.635, 5.062], [8.253, 2.155, 3.155], [10.452, 2.027, 5.708], [3.288, 10.907, 7.542], [3.703, 11.213, 10.772], [0.974, 1.241, 0.032], [4.049, 10.779, 4.651], [9.33, 3.988, 7.613], [10.852, 7.951, 4.507], [0.974, 10.395, 3.584], [5.524, 1.006, 8.635], [11.286, 1.709, 2.796], [10.675, 1.211, 8.966], [9.382, 10.852, 4.056], [8.111, 5.299, 10.286], [9.726, 4.321, 1.439]], "N": [[1.265, 10.54, 9.408], [0.881, 3.408, 7.528], [10.74, 6.406, 11.164], [10.548, 3.736, 10.117], [1.442, 10.019, 0.658], [10.75, 9.062, 10.401], [10.371, 10.877, 1.43], [3.878, 3.692, 7.971], [1.729, 7.775, 10.5], [0.027, 5.88, 8.61], [6.991, 3.49, 0.838], [2.341, 1.571, 8.983], [6.562, 3.361, 7.437], [9.491, 1.771, 0.379], [8.206, 1.095, 7.188], [8.002, 2.167, 9.653], [4.581, 1.747, 6.108], [11.018, 8.283, 1.666]], "Si": [[5.871, 2.115, 0.764], [10.946, 9.843, 4.66], [5.65, 4.569, 4.705], [7.884, 3.817, 4.105], [1.61, 10.143, 7.732], [2.403, 0.029, 0.545], [10.051, 9.088, 8.764], [3.305, 7.661, 11.389], [6.741, 5.048, 11.457], [7.923, 8.246, 6.291], [2.22, 4.551, 10.519], [10.152, 7.979, 0.136], [0.963, 9.357, 10.599], [2.663, 9.504, 4.174], [8.874, 5.519, 2.631], [6.871, 10.017, 10.645], [7.887, 10.185, 4.988], [10.884, 1.005, 1.083], [4.534, 9.629, 10.509], [3.401, 0.475, 5.981], [11.38, 3.612, 2.295], [4.46, 5.357, 8.298], [8.568, 2.89, 1.398], [1.061, 6.869, 4.497], [7.712, 9.45, 8.495], [6.951, 0.807, 2.496], [3.703, 0.452, 9.105], [5.761, 7.788, 5.463], [10.957, 10.358, 6.919], [0.2, 4.628, 4.485], [2.302, 3.233, 8.56], [4.06, 7.365, 7.031], [4.541, 0.492, 3.297], [10.531, 7.218, 2.898], [9.685, 2.158, 10.164], [8.795, 10.593, 2.212], [4.381, 5.596, 10.671], [1.444, 0.82, 3.441], [9.769, 4.966, 11.117], [11.022, 4.157, 8.456], [0.246, 9.868, 1.877], [3.584, 2.519, 1.813], [4.089, 2.534, 4.574], [6.413, 5.07, 7.077], [5.263, 6.622, 3.451], [0.728, 6.323, 10.194], [6.982, 6.702, 1.735], [3.073, 7.556, 2.72], [8.013, 2.651, 7.981], [4.521, 9.501, 7.961], [5.608, 10.154, 5.503], [0.846, 0.814, 9.638], [8.359, 5.522, 8.454], [5.104, 2.491, 7.552], [10.232, 6.896, 7.972], [9.605, 3.795, 5.75], [9.841, 1.315, 4.0], [7.978, 8.721, 0.87], [6.651, 1.145, 10.168], [2.11, 8.208, 6.164], [1.562, 3.015, 0.621], [9.994, 0.924, 7.265], [0.76, 2.748, 5.856], [9.786, 6.936, 5.706], [6.878, 11.448, 7.497]]}}, "structure_relaxed_by_dft": {"cubic_cell_side_angstrom": 11.484, "positions_angstrom": {"C": [[2.98, 0.68, 2.182], [2.16, 1.664, 5.069], [8.247, 2.168, 3.169], [10.458, 2.025, 5.7], [3.322, 10.837, 7.546], [3.688, 11.235, 10.783], [0.962, 1.215, 0.022], [4.069, 10.807, 4.63], [9.33, 3.988, 7.611], [10.925, 7.979, 4.502], [0.995, 10.41, 3.573], [5.517, 0.999, 8.646], [11.283, 1.706, 2.783], [10.663, 1.177, 8.97], [9.417, 10.871, 4.045], [8.104, 5.336, 10.292], [9.717, 4.331, 1.446]], "N": [[1.273, 10.513, 9.4], [0.883, 3.412, 7.527], [10.754, 6.386, 11.177], [10.534, 3.72, 10.124], [1.422, 9.982, 0.645], [10.746, 9.018, 10.375], [10.375, 10.848, 1.412], [3.878, 3.685, 7.966], [1.736, 7.753, 10.506], [0.023, 5.87, 8.64], [6.993, 3.498, 0.837], [2.332, 1.545, 8.946], [6.567, 3.357, 7.434], [9.49, 1.767, 0.386], [8.19, 1.096, 7.162], [8.01, 2.15, 9.641], [4.602, 1.712, 6.137], [10.997, 8.248, 1.689]], "Si": [[5.939, 2.088, 0.719], [10.977, 9.885, 4.653], [5.647, 4.631, 4.725], [7.87, 3.827, 4.122], [1.609, 10.124, 7.714], [2.369, 11.471, 0.541], [9.996, 9.107, 8.767], [3.306, 7.658, 11.42], [6.736, 5.055, 11.449], [7.894, 8.306, 6.22], [2.235, 4.531, 10.503], [10.141, 7.947, 0.132], [0.963, 9.33, 10.581], [2.679, 9.532, 4.155], [8.82, 5.526, 2.614], [6.89, 10.043, 10.65], [7.875, 10.099, 4.733], [10.877, 0.983, 1.079], [4.559, 9.634, 10.563], [3.408, 0.441, 6.002], [11.364, 3.599, 2.305], [4.454, 5.354, 8.317], [8.566, 2.889, 1.402], [1.132, 6.894, 4.498], [7.607, 9.478, 8.458], [6.954, 0.816, 2.492], [3.698, 0.435, 9.085], [5.717, 7.811, 5.476], [10.956, 10.379, 6.909], [0.175, 4.655, 4.492], [2.3, 3.215, 8.546], [4.069, 7.354, 7.092], [4.533, 0.539, 3.272], [10.435, 7.24, 2.938], [9.685, 2.139, 10.167], [8.793, 10.584, 2.191], [4.38, 5.57, 10.687], [1.443, 0.837, 3.432], [9.75, 4.962, 11.113], [11.016, 4.136, 8.466], [0.247, 9.843, 1.88], [3.624, 2.356, 1.516], [4.059, 2.549, 4.685], [6.401, 5.072, 7.108], [5.245, 6.666, 3.447], [0.743, 6.298, 10.209], [6.954, 6.721, 1.709], [3.042, 7.579, 2.735], [8.016, 2.646, 7.971], [4.613, 9.442, 8.041], [5.646, 10.191, 5.469], [0.841, 0.792, 9.624], [8.34, 5.519, 8.455], [5.118, 2.484, 7.577], [10.199, 6.854, 8.038], [9.614, 3.777, 5.757], [9.844, 1.322, 3.998], [7.98, 8.716, 0.854], [6.671, 1.12, 10.158], [2.155, 8.24, 6.182], [1.516, 3.005, 0.573], [9.979, 0.918, 7.252], [0.761, 2.752, 5.856], [9.893, 7.21, 5.84], [6.838, 11.465, 7.477]]}}, "run_times": ["melt and quenches on learned NEPs in LAMMPS, and an anneal on PET-MAD-S 1.6, 6 runs (100 atoms): 5,237 to 6,301 s each on 4 vCPUs (AMD EPYC).", "r²SCAN+rVV10 relaxation in VASP, 6 runs (100 atoms): 277 to 745 s each on 16 vCPUs (AMD EPYC, Intel Xeon).", "r²SCAN response to a field in VASP (100 atoms): 2,091 s on 16 vCPUs (AMD EPYC).", "r²SCAN+rVV10 force constants in VASP (100 atoms): 620 s on 16 vCPUs (AMD EPYC).", "r²SCAN+rVV10 elastic constants in VASP, 6 runs (100 atoms): 648 to 951 s each on 16 vCPUs (AMD EPYC, Intel Xeon).", "HSE06 levels in VASP, 4 runs (100 atoms): 100 to 132 s each on 16 vCPUs (Intel Xeon).", "r²SCAN optical spectrum in VASP, 4 runs (100 atoms): 349 to 559 s each on 16 vCPUs (AMD EPYC, Intel Xeon).", "r²SCAN response to a field in VASP, with no result, 3 runs: 42 to 74 s each on 16 vCPUs (AMD EPYC, Intel Xeon)."]}